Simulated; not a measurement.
{"formula": "Zr3Co2Zn", "space_group": "P4/mmm", "property": "electric field gradients and quadrupole couplings", "method": {"name": "r²SCAN", "program": "dft", "known_error": "In our tests on 74 crystals, none a known magnet or with a U, 83 quadrupole couplings lay typically 10% from the measured ones, but small ones can be far off, and in four salts with nearly degenerate d orbitals Fe's Mössbauer splittings were mostly 1.6 to 3 times too large."}, "notes": ["The gradients are for atoms at rest. Vzz is the tensor's principal value of largest size. A coupling is the size of eQVzz/h, for the isotope's tabulated quadrupole moment Q (Stone, IAEA, INDC(NDS)-0833, 2021). A site's number counts its element's sites in the structure's order.", "The gradients are those of the magnetic state, whose order, uneven filling of the orbitals or slight distortion can give a site a gradient or an asymmetry that the structure's symmetry forbids. Where it makes a site's atoms differ, the largest is given. An NQR line leaves out the hyperfine field of that order, which would split it.", "The remaining notes are on the crystal's structure and ground state.", "r²SCAN puts the magnetic metals Cr, Fe and Co too low in energy beside many of their compounds, so one that has been made can seem unstable, most of all where that element is among its competing phases.", "r²SCAN can give a metal moments that are too large, or that the real one lacks, and can choose the wrong order."], "caution": "Some of these results are doubtful; see the notes after them.", "values": {"sites": {"Zr1": {"Vzz_1e21_V_per_m2": -1.34, "asymmetry": 0.0, "isotope": "91Zr", "quadrupole_coupling_size_MHz": 5.71, "highest_NQR_line_MHz": 1.71}, "Zr2": {"Vzz_1e21_V_per_m2": 0.74, "asymmetry": 0.0, "isotope": "91Zr", "quadrupole_coupling_size_MHz": 3.16, "highest_NQR_line_MHz": 0.947}, "Co": {"Vzz_1e21_V_per_m2": -0.55, "asymmetry": 0.0, "Vzz_axis": "along c", "isotope": "59Co", "quadrupole_coupling_size_MHz": 5.6, "highest_NQR_line_MHz": 1.2}, "Zn": {"Vzz_1e21_V_per_m2": 0.59, "asymmetry": 0.0, "isotope": "67Zn", "quadrupole_coupling_size_MHz": 1.75, "highest_NQR_line_MHz": 0.524}}}, "structure": {"cell": {"a": 3.229, "c": 9.872}, "sites": [["Zr", "1a", 0, 0, 0], ["Zr", "2g", 0, 0, 0.324], ["Co", "2h", 0.5, 0.5, 0.1642], ["Zn", "1d", 0.5, 0.5, 0.5]], "relaxed_in": "r²SCAN", "starting_structure": "a calculated one from the Alexandria database"}, "ground_state": {"method": "r²SCAN", "program": "dft", "energy_above_hull_meV_per_atom": 10, "magnetic_order": "antiferromagnetic"}, "notes_on_the_results": {"notes": ["By Löwdin's projections, Co's d orbitals hold 7.75 electrons, and dxy + dx²−y² − (dxz + dyz)/2 − dz² is −0.02, with z along the axis of Vzz. These counts move charge from anions to cations, so they compare only between sites with like neighbours, and to about 0.03 electron. A positive imbalance makes Vzz more positive, but uneven p orbitals, which aren't counted, often outweigh it.", "At Zr1, Zr2 and Zn, a coarser mesh of k-points may change the gradient by up to a quarter, or by 0.04 × 10²¹ V/m² where it is small."]}, "run_times": {"this_property": ["r²SCAN single point with electric field gradients, 2 runs (12 atoms, spin-polarised): 17 s (484 k-points) and 34 s (900 k-points) on 16 vCPUs (AMD EPYC).", "r²SCAN single point (12 atoms, 484 k-points, spin-polarised): 21 s on 16 vCPUs (AMD EPYC).", "Together these used 19 vCPU-minutes."]}}